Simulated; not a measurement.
{"formula": "BaNiMo2O8", "space_group": "R-3", "property": "effective masses", "method": {"name": "r²SCAN+U without spin–orbit coupling or phonons, as the bare bands' conductivity masses, averaged over each edge's carriers at 300 K", "program": "The DFT code and BoltzTraP2 26.3.1", "known_error": "We have no test on magnets or on bands as narrow as its electrons' and holes', whose masses depend strongly on the functional and the U, and whose real carriers often hop as small polarons."}, "notes": ["A carrier's mass is the harmonic mean over directions.", "The distance to the next band is the least at one k-point, among the states within 0.1 eV of the edge.", "A density-of-states mass is that of one band with both spins which would hold as many carriers.", "The moments are held in their order, which a real crystal may have lost at 300 K. Another order, even of nearly the same energy, can halve or double a heavy mass.", "These masses can depend strongly on the U, and with the same U two codes differed by a quarter in one of our tests. Real carriers in such a crystal may hop as small polarons, which are left out.", "Coordinates of k are in the reciprocal axes of the conventional cell.", "The remaining notes are on the crystal's structure and ground state.", "In our tests on oxides of divalent Mn or Ni, the gap in r²SCAN with a U was mostly too narrow, by up to 1.8 eV.", "r²SCAN+U can choose the wrong magnetic order, or give one to a crystal that really has none."], "caution": "The crystal's structure or ground state is in some doubt; see the notes after the results.", "structure": {"cell": {"a": 5.174, "c": 22.037}, "sites": [["Ba", "3a", 0, 0, 0], ["Ni", "3b", 0, 0, 0.5], ["Mo", "6c", 0, 0, 0.2391], ["O", "6c", 0, 0, 0.3192], ["O", "18f", 0.0048, 0.3437, 0.1132]], "relaxed_in": "r²SCAN+U (U = 2.4 eV on Ni and 2.7 eV on Mo)", "starting_structure": "a calculated one from the Alexandria database"}, "values": {"electron_mass_mₑ": 8.6, "electron_masses_by_direction_mₑ": {"in the ab plane": 7.8, "along c": 11}, "electron_density_of_states_mass_mₑ": 11, "effective_density_of_conduction_states_at_300_K_per_cm3": 9.6e+20, "conduction_bottom_at": "zone-boundary point k = (0.5, 0, 0.5)", "distance_to_the_next_conduction_band_of_its_spin_eV": 0.03, "distance_to_the_conduction_bottom_of_the_other_spin_eV": 0.21, "hole_mass_mₑ": 5.6, "hole_masses_by_direction_mₑ": {"in the ab plane": 4.1, "along c": 21}, "hole_density_of_states_mass_mₑ": 6.2, "effective_density_of_valence_states_at_300_K_per_cm3": 3.9e+20, "valence_top_at": "zone-boundary point k = (0.5, 0, 0.5)", "distance_to_the_next_valence_band_of_its_spin_eV": 0.01, "distance_to_the_valence_top_of_the_other_spin_eV": 0.33}, "ground_state": {"method": "r²SCAN+U", "program": "dft", "energy_above_hull_meV_per_atom": 74, "magnetic_order": "ferromagnetic", "kind_of_order_is_decided_in_this_method": false}, "notes_on_the_results": {"notes": ["The remaining notes are on the crystal's structure and ground state.", "The magnetic order is undecided, since the lowest states are too close to rank with confidence."]}, "run_times": {"this_property": ["r²SCAN+U single point with band energies, 5 runs (12 atoms, 196 k-points, spin-polarised): from 13 s (bands at 56 k-points) to 33 s (bands at 289 k-points) on 16 vCPUs (AMD EPYC), summing to 2.0 min.", "BoltzTraP2, band interpolation and Boltzmann transport (12 atoms, 13 bands, 493 irreducible k-points): 11 s on 4 vCPUs (AMD EPYC).", "Together these used 32 vCPU-minutes."]}}